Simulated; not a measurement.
{"property": "core-level binding energies and their shifts (XPS)", "surface": "hydroxylated anatase TiO₂(001), with 4.7 terminal OH per nm²", "species": "NEt3 (triethylamine), after a reaction on the surface. It has become C6H16N (with H from the slab, with no bond to the surface). Within the slab 1 O–H bond opened.", "structure_from": "r²SCAN+rVV10 in our DFT code relaxed it, after a search with a learned potential. That search was for the whole adsorbate and met this product on the way, so other products may lie lower, and the barrier to it wasn't calculated. In that functional it lies at -1.43 eV from the clean slab and the free adsorbate.", "series": ["Core levels of the products of the adsorption of NEt3 on hydroxylated crystalline oxides, changing the oxide"], "slab": "The slab was cut from the bulk crystal, with 4 trilayers, of which the lowest 2 are held. Split water has opened every third row of its Ti–O–Ti bridges, at places that were sought with the learned potential PET-MAD and ranked in r²SCAN+rVV10. Its back has the same ending, which is held too. Here its cell has 27 H, 78 O, 36 Ti, 6 C and N in all, on 1.28 nm², which makes 0.78 of the added species per nm². The spacing of the opened rows is this cell's, and the slab leaves out the real clean face's reconstruction. One OH in six gives no hydrogen bond.", "definition": "A binding energy is the energy that takes one electron out of that atom's core shell, with the other electrons relaxed and the nuclei held, as in the main line of an X-ray photoelectron spectrum (XPS). It counts from the clean face's vacuum level, with the substrate's own lines held where they are on the clean face, as spectra are aligned in practice. A measured spectrum counts from the sample's Fermi level, and so lies several eV lower, so it's the distances between the lines here, the substrate's included, that compare with one. A shift is this line less the other, so that a positive one is a higher binding energy. Its initial-state part is the change in the depth of the shell's Kohn–Sham level without a hole, and its final-state part is the rest, which is negative where the hole is better screened. Satellites, multiplets and vibrations are left out.", "method": "Plane-wave PAW DFT in VASP 6.6.1, in r²SCAN, HSE06 and PBEsol, all on that one structure, with a cutoff of 450 eV, real-space projectors, Gaussian smearing of 0.05 eV, a shifted 2×2 mesh, and the Coulomb kernel cut off across the vacuum. The PAW files are H, O, Ti_sv, C and N_GW. Each energy is the difference of two self-consistent total energies, with and without the hole (ΔSCF). The hole is spherical and has no spin, and the rest of the core is frozen. The runs have no spin. The electron leaves the slab. Our own classical correction turns the thin slab, with a hole in every cell, into a thick solid with one hole. It treats the hole as a charge in a layered dielectric (after Komsa and Pasquarello, Phys. Rev. Lett. 110, 095505, 2013), whose permittivity is the slab's own answer to a field in r²SCAN. With a hole the bands' fillings are held, with few or no empty bands, so VASP's warnings of too few bands and of their order are expected. The energy is minimised until a step gains under 3 meV, or for at most 16 steps (twice, if those still gain over 30), in PBEsol from the ground state's orbitals, and then in each other functional from the last one's. That aims at the state which grows out of the ground state, though where the hole pulls an empty level down, electrons can drift into it. HSE06 took one point of that mesh, plus r²SCAN's change from there to the whole mesh. Charges are Bader's, from critic2, and count the hole's own. They're only a rough guide to a shift, since a hole makes its atom's basin swell, and the border between two atoms of one element moves easily. So a species' gain of Bader electrons overstates what the hole draws from the slab, most of all where its atom is bonded to the surface. A bond here is a distance within about 0.4 Å of the sum of two covalent radii.", "scale": "The calculation gives only differences, so each functional is made to match one measured line of each element, which no shift depends on: N 1s at 405.52 eV in NH3 gas (as given by Jana and Herbert, 2023); C 1s at 290.84 eV in CH4 gas (as given by Wang and Chong, 2025); O 1s at 539.9 eV in H2O gas (as given by Ozaki et al., 2016); Ti 2p3/2 at 453.8 eV from the Fermi level in titanium (as given by the X-Ray Data Booklet), with HSE06 made to match r²SCAN on TiCl4 gas instead. ", "known_errors": "Our lab check was on OH, water and small molecules on oxides, half of them on TiO₂. r²SCAN missed 14 measured shifts between two lines of one element in one sample by 0.30 eV on average, or 11% of their mean size (HSE06 by 0.31 eV and PBEsol by 0.29 eV), and by 1.1 at most, and had the right sign in 14 of the 14 of 0.2 eV or more. It missed 4 distances between lines of unlike elements by 0.34 eV on average, or 0.16% (HSE06 by 0.26 eV and PBEsol by 0.53 eV), and by 0.5 at most. That met our own marks. The scale of Ti is set in a metallic crystal, and carries over to other materials less well. On such scales r²SCAN's binding energies of gases were off from measurements by -0.1 to +0.1 eV for Sn, -1.2 to -0.3 eV for Ti, -1.1 to -0.3 eV for Cr, +0.3 to +0.4 eV for Fe and +0.2 to +0.9 eV for Co (at most 0.3%), and no other element was tested. A distance between such a line and another element's has that error too, and shifts between like compounds should be surer. On the molecules by which we chose the PAW files, r²SCAN's shifts differed on average from those of all-electron PySCF, whose whole core relaxes, by 0.04 eV for N (1%; 8 molecules; 0.02 eV in the final-state part alone), 0.05 eV for C (1%; 10 molecules; 0.03 eV in the final-state part alone), 0.03 eV for O (2%; 8 molecules; 0.05 eV in the final-state part alone) and 0.09 eV for Ti (3%; 3 molecules; 0.10 eV in the final-state part alone). In tests on a few insulators and semiconductors, a line moved by 0.03 eV on average and 0.16 at most with the holes twice as far apart, at the same coverage (21 holes, in PBEsol); by 0.03 eV on average and 0.10 at most with a thicker slab (9 holes, in PBEsol); by 0.01 eV on average and 0.08 at most with a finer k-mesh (15 holes, in PBEsol); by 0.03 eV on average and 0.13 at most with a cutoff of 600 eV and exact projectors (9 holes, in r²SCAN). Between our thin slabs of one compound, the distance of the substrate's own lines from each other varies by up to about 0.4 eV (0.7 in SrTiO₃). No shift of a surface species from a free molecule was checked against measurements, and such a one also has the error of the face's vacuum level. The lines are for this coverage, and include the field of the species in the other cells. In three PBEsol tests outside metals, a quarter of the coverage moved a line by 0.14 to 0.37 eV, or 14 to 27% of the species' change to the vacuum level. A line also depends on its structure: bonds 0.02 Å shorter moved one molecule's Hf 4f by 0.22 eV.", "substrate": {"about": "Its own lines are of a hole on one atom near the clean slab's middle, which is only 5 Å under its outermost atoms, moved by their initial-state shifts to the mean of that element's atoms there.", "binding_energy_eV": {"Ti 2p3/2": {"r²SCAN": 463.5, "HSE06": 463.84, "PBEsol": 463.03}, "O 1s": {"r²SCAN": 535.65, "HSE06": 535.76, "PBEsol": 535.69}}, "standard_deviation_of_those_atoms'_levels_in_r²SCAN_eV": {"Ti": 0.06, "O": 0.12}, "electronic_permittivity_in_the_slab's_middle_in_r²SCAN": 5.6, "change_of_the_vacuum_level_from_the_clean_face's_in_r²SCAN_eV": -1.58}, "lines": [{"line": "N 1s", "atom": "N1", "which_is": "N in C6H16N (which has no bond to the surface), bonded to H and 3 C", "atoms_like_it_with_itself": 1, "bond_lengths_ang": {"H": [1.08], "C": [1.49, 1.5, 1.5]}, "hydrogen_bonds": ["donated to O, 1.54 Å from the H"], "height_over_the_clean_face's_outermost_heavy_atom_ang": 2.1, "binding_energy_eV": {"r²SCAN": 407.21, "HSE06": 407.37, "PBEsol": 407.26}, "shifts": [{"from": "free NEt3's N bonded to 3 C", "eV": {"r²SCAN": 3.04, "HSE06": 3.14, "PBEsol": 2.92}, "initial-state_part_in_r²SCAN_eV": 4.15, "final-state_part_in_r²SCAN_eV": -1.11}], "in_r²SCAN": {"bader_charge_without_and_with_the_hole_e": [-1.12, -1.17], "species'_gain_of_bader_electrons_with_the_hole": 0.11, "correction_for_the_hole's_images_already_included_eV": 2.99}}, {"line": "C 1s", "atom": "C2", "which_is": "C in C6H16N (which has no bond to the surface), bonded to 2 H, N and C", "atoms_like_it_with_itself": 3, "bond_lengths_ang": {"H": [1.09, 1.09], "N": [1.5], "C": [1.51]}, "height_over_the_clean_face's_outermost_heavy_atom_ang": 2.6, "binding_energy_eV": {"r²SCAN": 292.28, "HSE06": 292.38, "PBEsol": 292.24}, "shifts": [{"from": "free NEt3's C bonded to 2 H, N and C", "eV": {"r²SCAN": 1.23, "HSE06": 1.3, "PBEsol": 1.14}, "initial-state_part_in_r²SCAN_eV": 2.19, "final-state_part_in_r²SCAN_eV": -0.96}], "in_r²SCAN": {"bader_charge_without_and_with_the_hole_e": [0.27, -0.78], "species'_gain_of_bader_electrons_with_the_hole": 0.08, "range_of_the_like_atoms'_initial-state_shifts_from_this_one_eV": [-0.14, 0.21], "correction_for_the_hole's_images_already_included_eV": 3.04}}, {"line": "C 1s", "atom": "C3", "which_is": "C in C6H16N (which has no bond to the surface), bonded to 3 H and C", "atoms_like_it_with_itself": 3, "bond_lengths_ang": {"H": [1.09, 1.09, 1.09], "C": [1.52]}, "height_over_the_clean_face's_outermost_heavy_atom_ang": 2.5, "binding_energy_eV": {"r²SCAN": 291.25, "HSE06": 291.29, "PBEsol": 291.19}, "shifts": [{"from": "free NEt3's C bonded to 3 H and C", "eV": {"r²SCAN": 0.88, "HSE06": 0.92, "PBEsol": 0.8}, "initial-state_part_in_r²SCAN_eV": 1.78, "final-state_part_in_r²SCAN_eV": -0.9}], "in_r²SCAN": {"bader_charge_without_and_with_the_hole_e": [0.0, -1.14], "species'_gain_of_bader_electrons_with_the_hole": 0.05, "range_of_the_like_atoms'_initial-state_shifts_from_this_one_eV": [-0.2, 0.22], "correction_for_the_hole's_images_already_included_eV": 3.06}}, {"line": "O 1s", "atom": "O4", "which_is": "surface O bonded to Ti", "atoms_like_it_with_itself": 1, "bond_lengths_ang": {"Ti": [1.72]}, "hydrogen_bonds": ["accepted from O, 1.49 Å from the H", "accepted from N, 1.54 Å from the H"], "height_over_the_clean_face's_outermost_heavy_atom_ang": -0.2, "binding_energy_eV": {"r²SCAN": 535.25, "HSE06": 535.23, "PBEsol": 535.36}, "shifts": [{"from": "the substrate's own line", "eV": {"r²SCAN": -0.41, "HSE06": -0.52, "PBEsol": -0.33}, "initial-state_part_in_r²SCAN_eV": -0.73, "final-state_part_in_r²SCAN_eV": 0.32}], "in_r²SCAN": {"bader_charge_without_and_with_the_hole_e": [-1.09, -0.69], "correction_for_the_hole's_images_already_included_eV": 2.54}}], "agreement_of_the_functionals": {"shifts_whose_sign_they_agree_on": 4, "shifts_whose_sign_they_disagree_on": 0, "their_mean_span": "0.17 eV, or 13% of the shifts' mean size"}, "clean_face's_top_atoms'_binding_energies_in_r²SCAN_eV": ["O bonded to H and Ti, 0.1 Å deep: 536.17", "O bonded to H and Ti, 0.1 Å deep: 536.97", "O bonded to 2 Ti, 0.9 Å deep: 535.73", "O bonded to 3 Ti, 1.9 Å deep: 535.79", "O bonded to 3 Ti, 3.5 Å deep: 535.63"], "structure": {"about": "In Å, with z along the outward normal. The atoms with lines are numbered, and the rest of the species and the slab's nearest atoms follow.", "cell_ang": [[11.325, 0.0, 0.0], [0.0, 11.325, 0.0], [0.0, 0.0, 26.0]], "atoms": ["N1 0.00 0.00 0.00", "C2 -0.94 1.06 0.47", "C3 2.16 -1.22 0.41", "O4 1.16 0.57 -2.27", "H 0.41 0.31 -0.95", "C -1.22 -2.03 0.93", "C -0.72 -1.28 -0.30", "C -0.32 2.44 0.53", "C 1.18 -0.16 0.90", "H -0.40 -2.36 1.57", "H -1.75 -2.91 0.59", "H -1.91 -1.44 1.52", "H -0.04 -1.89 -0.89", "H -1.56 -1.01 -0.94", "H -1.32 0.75 1.45", "H -1.77 1.05 -0.24", "H 0.39 2.55 1.34", "H -1.12 3.17 0.69", "H 0.16 2.71 -0.41", "H 0.81 -0.38 1.90", "H 1.67 0.81 0.93", "H 3.05 -1.19 1.04", "H 2.46 -1.02 -0.62", "H 1.75 -2.22 0.46", "H 1.37 2.05 -2.29", "Ti 1.22 -0.50 -3.61", "O 1.51 3.06 -2.28", "H -2.59 2.11 -2.18", "O -2.95 0.55 -2.30", "O 1.21 -2.22 -2.95", "O -2.52 -2.23 -3.00", "O -0.71 -0.31 -4.09", "O 3.13 -0.31 -4.09", "O -2.48 3.10 -2.15", "H -3.91 0.58 -2.13", "Ti -2.57 -0.58 -3.73", "O 1.21 -0.05 -5.61", "H 3.64 2.99 -2.10"]}, "run_times": ["the ground state of a slab in VASP, in PBEsol and then r²SCAN, with its answer to a field (148 atoms): 4,887 s on 16 vCPUs (AMD EPYC).", "the ground state of a slab in VASP, in PBEsol and then r²SCAN and then HSE06 (148 atoms): 5,657 s on 16 vCPUs (Intel Xeon).", "a core hole of a slab in VASP, in PBEsol and then r²SCAN, 4 runs (148 atoms): 718 to 986 s each on 16 vCPUs (AMD EPYC, Intel Xeon).", "a core hole of a slab in VASP, in PBEsol and then r²SCAN and then HSE06, 4 runs (148 atoms): 2,879 to 3,879 s each on 16 vCPUs (AMD EPYC)."]}